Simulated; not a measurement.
{"formula": "MnIr3", "space_group": "P6_3/mmc", "property": "relaxed structure and formation energy", "method": {"name": "r²SCAN", "program": "dft", "known_error": "On magnetic metals in our tests, it missed measured formation enthalpies by 0.08 eV per atom and volumes by 2% on average. Its competing phases and elements may have used any of our builds. Put on one zero, their energies agreed within 0.13 meV per atom in nine of ten, but about one magnetic run in fifty ended in another state."}, "notes": ["A learned potential took the relaxation's first steps, and DFT finished it. No distortion of lower symmetry was looked for, except any that an order of spins or orbitals brings, so the crystal may be unstable against one.", "The values with spin–orbit coupling rest on a further run, with no atom moved and the spins started along c. All the others leave it out.", "The hull is built from a list of measured and predicted phases of these elements, in the same method. Most of those were relaxed by a learned potential and then loosely by DFT, which in a few left the potential's cell as it was.", "In our tests the cohesive energies of 22 transition metals missed by 0.4 eV per atom on average, and a compound carries its elements' errors in proportion.", "The states at the Fermi level are averaged over about 0.1 eV.", "The formation energy is relative to antiferromagnetic δ-Mn (lower in r²SCAN than its usual form) and fcc Ir.", "The relaxed crystal is itself among the listed phases, one from the Materials Project.", "r²SCAN can give a metal moments that are too large, or that the real one lacks, and can choose the wrong order."], "caution": "Some of these results are doubtful; see the notes after them.", "structure": {"cell": {"a": 5.441, "c": 4.333}, "sites": [["Mn", "2c", "1/3", "2/3", 0.25], ["Ir", "6h", 0.8317, 0.6634, 0.25]], "relaxed_in": "r²SCAN", "before_relaxation": {"source": "a calculated one from the Materials Project", "space_group": "P6_3/mmc", "cell": {"a": 5.471, "c": 4.329}, "sites": [["Mn", "2c", "1/3", "2/3", 0.25], ["Ir", "6h", 0.8318, 0.6636, 0.25]]}}, "values": {"formation_energy_eV_per_atom": -0.2, "energy_above_hull_meV_per_atom": 54, "cohesive_energy_eV_per_atom": 6.35, "band_gap_eV": 0.0, "states_at_fermi_level_per_eV_per_atom": 0.95, "unenhanced_sommerfeld_coefficient_mJ_per_K2_per_mol_of_atoms": 2.24, "density_g_per_cm3": 18.88, "volume_Å3_per_atom": 13.89, "magnetic_order": "antiferromagnetic", "kind_of_order_is_decided_in_this_method": true, "net_moment_μB_per_formula_unit": 0.0, "formation_energy_with_spin_orbit_eV_per_atom": -0.205, "band_gap_with_spin_orbit_eV": 0.0, "states_at_fermi_level_with_spin_orbit_per_eV_per_atom": 0.92, "dimensions_of_bonding": 3, "is_polar": false, "nearest_neighbours_Å": {"Mn–Ir": 2.67}, "neighbours": {"Mn": "12 Ir (6 at 2.67 and 6 at 2.72 Å) [anticuboctahedron]", "Ir": "4 Mn (2 at 2.67 and 2 at 2.72 Å) and 8 Ir (6 at 2.69 and 2 at 2.75 Å) [anticuboctahedron]"}, "shortest_distances_of_other_pairs_Å": {"Mn–Mn": 3.82}, "lowest_mixture_of_other_formulas": [{"formula": "MnIr7", "space_group": "Fm-3m", "share_of_atoms": 0.667, "formation_energy_eV_per_atom": -0.144, "structure_is_from": "Alexandria"}, {"formula": "MnIr", "space_group": "P4/mmm", "share_of_atoms": 0.333, "formation_energy_eV_per_atom": -0.471, "structure_is_by_analogy": true}], "energy_above_that_mixture_meV_per_atom": 54}, "notes_on_the_results": {"notes": ["Another structure of this formula, one built by analogy with a form of FeIr₃, in space group I4/mmm, lies 38 meV per atom below the crystal. That structure has a formation energy of −0.237 eV per atom and 13.9 Å³ per atom, and is listed with 4 atoms in its primitive cell. On its own mesh of k-points, that structure's gap is zero in r²SCAN.", "In its magnetic order, a distortion shifts atoms by up to 0.03 Å, which is averaged out in the structure that is given."]}, "run_times": {"relaxation_and_ground_state": ["r²SCAN single point, 10 runs (spin-polarised): from 8 s (8 atoms, 150 k-points) to 25 s (16 atoms, 288 k-points, light settings) on 4 vCPUs, summing to 2.4 min.", "r²SCAN single point, 4 runs (spin-polarised): from 16 s (16 atoms, 384 k-points, light settings) to 55 s (16 atoms, 864 k-points) on 16 vCPUs, summing to 2.2 min.", "r²SCAN single point, 2 runs (32 atoms, spin-polarised): 4 s (144 k-points, light settings) and 5 s (432 k-points) on one H100 GPU.", "r²SCAN relaxation, 3 runs (spin-polarised): from 35 s (8 atoms, 441 k-points, 6 steps) to 2.2 min (16 atoms, 180 k-points, 6 steps) on 4 vCPUs (Intel Xeon), summing to 3.4 min.", "r²SCAN relaxation (32 atoms, 80 k-points, spin-polarised, 5 steps): 4 s on one H100 GPU.", "r²SCAN single point with band energies (32 atoms, 432 k-points, bands at 117 k-points, spin-polarised): 1.9 min on 16 vCPUs (AMD EPYC).", "r²SCAN single point with density of states (32 atoms, 63 k-points, 504-point k-mesh for the density of states, spin-polarised): 90 s on 16 vCPUs (AMD EPYC).", "r²SCAN+SOC single point with density of states (32 atoms, 63 k-points, 504-point k-mesh for the density of states): 33 min on 16 vCPUs (AMD EPYC).", "Together these used 11 vCPU-hours and 13 s of an H100."]}}